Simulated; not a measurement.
{"material": "amorphous Si₀.₈Y₀.₂O₁.₃₈N₀.₃₅ on GaN", "family": "amorphous insulators on GaN and silicon carbide", "design": {"channel": "GaN", "host": "Si", "guest": "Y", "share": 0.2, "nitrogen": 0.2}, "what": "one cell of amorphous Si₀.₈Y₀.₂O₁.₃₈N₀.₃₅", "formula": "Y8N14O55Si32", "method": "Quenched from the melt with the learned potential PET-MAD, which also gave the vibrations, and relaxed with its cell in r²SCAN (our DFT code). The gap with vibrations is from one snapshot, so its difference from the gap at rest is noisy. A gap is at Γ. It passes over one filled level for every 20 anions, and up to as many empty ones that are spread over fewer than ten atoms. The optical permittivity is from r²SCAN in VASP.", "check_against_measurements": {"summary": "Barriers for holes were compared with 18 photoemission values from three groups, mostly of simple oxides on GaN. A change of insulator within one group's values was 0.63 eV off, against 1.03 eV for predicting no change, but among the metal oxides alone it was hardly better than predicting no change. Barriers for electrons failed the same check (1.6 eV off, no better than no change), and oxynitrides, the interface's own dipole and the other properties are unchecked.", "properties": {"barrier for holes": {"bar": "missed, with an error in a change of 0.63 eV, where 0.5 was allowed and predicting no change gives 1.03", "least_change_taken_as_resolved": "0.65 eV"}}, "failed": {"barrier for electrons": "an error in a change of 1.63 eV, against a bar of 0.50 and 1.60 for predicting no change"}}, "known_limit": "Against 12 measured cases on GaN and SiC, ten of this method's conduction edges were within about 0.8 eV, as often high as low. MgO's was about 3 eV too low, and that of an oxide of Al and Ti 1.5 eV too high. So a change in the barrier for electrons between insulators was no better than predicting none.", "caveats": ["By our own rule, a cell is partly crystallised if its cations' strongest Bragg peak is over half a perfect crystal's. Glassy ones have 0.15 to 0.4 of it, and some lie between.", "The hybrid's gaps of these glasses can miss those of real films by about 2 eV either way. Silica's is 9.9 eV against a measured 8.9 (Afanas'ev and Stesmans, 2000), and MgO's barriers on GaN are 2.3 eV for holes and 0.1 for electrons, against a measured 1.2 and 2.8 (Supardan and colleagues, 2019)."], "quench_ps": 13.8, "partly_crystallised": false, "density_g_cm3": 2.976, "optical_permittivity_zz": 2.776, "gap_ev": {"r2scan": 4.162, "hse06": 5.089, "dielectric_dependent_pbe0": 6.806, "dielectric_dependent_pbe0_with_vibrations": 6.47}, "cations": {"Si": {"anions_around": 4.0, "median_bond_angstrom": 1.643}, "Y": {"anions_around": 6.125, "median_bond_angstrom": 2.352}}, "largest_force_left_ev_angstrom": 0.047, "structure_from_learned_potential": {"lattice_angstrom": [[11.441, 0.0, 0.0], [0.0, 11.441, 0.0], [0.0, 0.0, 11.441]], "sites_fractional": [["Si", 0.4034, 0.9793, 0.6197], ["O", 0.7331, 0.9055, 0.1251], ["O", 0.719, 0.7008, 0.9672], ["Y", 0.5755, 0.167, 0.651], ["Si", 0.3456, 0.3023, 0.8476], ["O", 0.3888, 0.6357, 0.2876], ["N", 0.7926, 0.8337, 0.723], ["Si", 0.5483, 0.8847, 0.4533], ["Y", 0.822, 0.4657, 0.2161], ["O", 0.9234, 0.6231, 0.7536], ["O", 0.2138, 0.521, 0.3642], ["O", 0.2678, 0.9809, 0.577], ["N", 0.518, 0.2337, 0.2721], ["Si", 0.3503, 0.5028, 0.3124], ["N", 0.0085, 0.632, 0.4155], ["Si", 0.8702, 0.9927, 0.3955], ["O", 0.8669, 0.1869, 0.8327], ["Y", 0.4625, 0.0387, 0.2402], ["O", 0.3478, 0.4259, 0.1956], ["O", 0.6167, 0.1064, 0.1164], ["N", 0.3129, 0.793, 0.986], ["O", 0.4907, 0.2892, 0.8338], ["N", 0.6074, 0.897, 0.3192], ["Y", 0.4434, 0.9138, 0.8805], ["Si", 0.2525, 0.1824, 0.3815], ["O", 0.2961, 0.0669, 0.3194], ["Si", 0.1481, 0.1031, 0.8081], ["O", 0.1169, 0.5189, 0.6867], ["N", 0.6251, 0.8115, 0.5564], ["O", 0.0062, 0.9973, 0.4418], ["N", 0.553, 0.5169, 0.9099], ["Y", 0.1662, 0.6833, 0.5334], ["Si", 0.0382, 0.1154, 0.5354], ["Si", 0.258, 0.5323, 0.7241], ["Y", 0.0563, 0.8295, 0.2691], ["Si", 0.6159, 0.2469, 0.1657], ["Si", 0.5818, 0.3777, 0.923], ["O", 0.7416, 0.7038, 0.2049], ["O", 0.7932, 0.5013, 0.4043], ["O", 0.3092, 0.4087, 0.7612], ["O", 0.9274, 0.3943, 0.7858], ["Si", 0.8591, 0.1764, 0.1829], ["O", 0.2698, 0.6344, 0.8185], ["O", 0.5914, 0.2851, 0.4931], ["Si", 0.7238, 0.9041, 0.6086], ["Si", 0.8082, 0.6898, 0.7007], ["O", 0.6908, 0.6206, 0.746], ["O", 0.923, 0.471, 0.5763], ["O", 0.9932, 0.2206, 0.174], ["Si", 0.7091, 0.0206, 0.0455], ["Si", 0.2471, 0.6692, 0.9546], ["O", 0.6996, 0.019, 0.6994], ["Si", 0.0791, 0.5464, 0.3149], ["O", 0.3788, 0.9969, 0.0592], ["N", 0.0756, 0.0697, 0.6745], ["Si", 0.085, 0.3215, 0.2121], ["O", 0.1624, 0.9013, 0.1438], ["O", 0.2128, 0.9726, 0.8057], ["O", 0.4067, 0.8528, 0.6888], ["O", 0.9247, 0.1956, 0.5221], ["Si", 0.0123, 0.6473, 0.0718], ["Si", 0.4837, 0.2999, 0.3974], ["O", 0.8251, 0.6746, 0.5594], ["O", 0.5736, 0.3275, 0.0566], ["N", 0.6529, 0.9738, 0.9184], ["O", 0.7161, 0.3454, 0.886], ["O", 0.4482, 0.4422, 0.3943], ["Si", 0.2947, 0.8863, 0.0964], ["Si", 0.3506, 0.7649, 0.3285], ["N", 0.889, 0.566, 0.0669], ["O", 0.3718, 0.8512, 0.2199], ["O", 0.4291, 0.7952, 0.4434], ["O", 0.3615, 0.2464, 0.4506], ["O", 0.2518, 0.2006, 0.8149], ["Si", 0.8087, 0.6934, 0.0753], ["O", 0.2869, 0.5557, 0.0283], ["Si", 0.8873, 0.5765, 0.4797], ["Si", 0.7223, 0.8431, 0.2511], ["O", 0.1027, 0.6624, 0.9673], ["Si", 0.165, 0.9452, 0.6697], ["N", 0.7575, 0.2836, 0.2061], ["Si", 0.8123, 0.3078, 0.7921], ["O", 0.3212, 0.5903, 0.6109], ["O", 0.0879, 0.6385, 0.1978], ["N", 0.8407, 0.1004, 0.0542], ["O", 0.8551, 0.8701, 0.319], ["Si", 0.7564, 0.9458, 0.8185], ["O", 0.1507, 0.1747, 0.4789], ["O", 0.1137, 0.82, 0.6414], ["Si", 0.9757, 0.4997, 0.708], ["O", 0.9346, 0.7729, 0.091], ["O", 0.4369, 0.0649, 0.731], ["O", 0.2148, 0.7727, 0.3711], ["N", 0.0049, 0.4255, 0.2814], ["Y", 0.7918, 0.3181, 0.4891], ["O", 0.1425, 0.3851, 0.097], ["N", 0.5019, 0.014, 0.5141], ["Si", 0.6212, 0.6378, 0.8793], ["O", 0.787, 0.9814, 0.5063], ["O", 0.5337, 0.7428, 0.839], ["Si", 0.9204, 0.0973, 0.927], ["O", 0.8438, 0.0942, 0.3018], ["O", 0.8866, 0.972, 0.8704], ["O", 0.742, 0.2912, 0.6702], ["Y", 0.4969, 0.6973, 0.6539], ["O", 0.0613, 0.1174, 0.9204], ["O", 0.1932, 0.2691, 0.284], ["Si", 0.2771, 0.4249, 0.0744], ["O", 0.3311, 0.3331, 0.9834]]}, "structure_after_r2scan": {"lattice_angstrom": [[11.125, -0.162, -0.13], [-0.162, 11.754, -0.148], [-0.13, -0.148, 11.468]], "sites_fractional": [["Si", 0.4032, 0.9775, 0.6186], ["O", 0.7306, 0.9113, 0.1256], ["O", 0.7185, 0.71, 0.9627], ["Y", 0.5802, 0.1613, 0.6399], ["Si", 0.3458, 0.3103, 0.8412], ["O", 0.3964, 0.6337, 0.2902], ["N", 0.7944, 0.8327, 0.7242], ["Si", 0.5482, 0.8867, 0.4505], ["Y", 0.8093, 0.4581, 0.2126], ["O", 0.9209, 0.6231, 0.7549], ["O", 0.217, 0.5213, 0.3612], ["O", 0.2625, 0.9726, 0.5749], ["N", 0.5153, 0.2347, 0.2668], ["Si", 0.3555, 0.5027, 0.3113], ["N", 0.0081, 0.6278, 0.4187], ["Si", 0.8724, 0.9932, 0.3953], ["O", 0.8748, 0.1978, 0.8455], ["Y", 0.4578, 0.0404, 0.2426], ["O", 0.3566, 0.4296, 0.1916], ["O", 0.6123, 0.1052, 0.1122], ["N", 0.3068, 0.7871, 0.9854], ["O", 0.4932, 0.298, 0.8338], ["N", 0.6032, 0.9035, 0.317], ["Y", 0.4373, 0.9073, 0.8803], ["Si", 0.255, 0.1878, 0.387], ["O", 0.2885, 0.0757, 0.3166], ["Si", 0.1516, 0.1035, 0.8079], ["O", 0.1155, 0.5232, 0.6773], ["N", 0.6291, 0.8153, 0.5489], ["O", 0.0129, 0.0011, 0.4411], ["N", 0.5594, 0.5185, 0.9223], ["Y", 0.1702, 0.6911, 0.5367], ["Si", 0.0426, 0.1159, 0.5374], ["Si", 0.2598, 0.5311, 0.7198], ["Y", 0.0525, 0.8263, 0.2678], ["Si", 0.6165, 0.2424, 0.1624], ["Si", 0.5878, 0.383, 0.9253], ["O", 0.7274, 0.7129, 0.2012], ["O", 0.7856, 0.5007, 0.3983], ["O", 0.3073, 0.4085, 0.7509], ["O", 0.936, 0.3984, 0.7838], ["Si", 0.8626, 0.1709, 0.1886], ["O", 0.2672, 0.6241, 0.8228], ["O", 0.6029, 0.2862, 0.4873], ["Si", 0.7319, 0.9039, 0.608], ["Si", 0.8067, 0.6914, 0.7008], ["O", 0.683, 0.6251, 0.7432], ["O", 0.9119, 0.4741, 0.5761], ["O", 0.0019, 0.2127, 0.1877], ["Si", 0.707, 0.0197, 0.0446], ["Si", 0.2405, 0.6623, 0.9563], ["O", 0.7023, 0.0139, 0.6998], ["Si", 0.0769, 0.5454, 0.316], ["O", 0.3771, 0.9881, 0.0627], ["N", 0.0741, 0.0674, 0.6754], ["Si", 0.0867, 0.3231, 0.2214], ["O", 0.1572, 0.8949, 0.1432], ["O", 0.216, 0.9764, 0.8056], ["O", 0.4084, 0.8548, 0.6858], ["O", 0.9297, 0.195, 0.5194], ["Si", 0.0043, 0.6409, 0.0747], ["Si", 0.4901, 0.302, 0.3938], ["O", 0.8207, 0.6725, 0.5597], ["O", 0.5843, 0.3274, 0.056], ["N", 0.6498, 0.9688, 0.9167], ["O", 0.7232, 0.3553, 0.8832], ["O", 0.4535, 0.44, 0.3927], ["Si", 0.2913, 0.8786, 0.0965], ["Si", 0.3505, 0.7589, 0.3252], ["N", 0.8729, 0.566, 0.0711], ["O", 0.3694, 0.8445, 0.2199], ["O", 0.4269, 0.7952, 0.4431], ["O", 0.3738, 0.2445, 0.4564], ["O", 0.2552, 0.2035, 0.8078], ["Si", 0.7997, 0.6924, 0.0781], ["O", 0.28, 0.5573, 0.0354], ["Si", 0.8809, 0.5764, 0.4788], ["Si", 0.7162, 0.8484, 0.2472], ["O", 0.092, 0.6519, 0.9676], ["Si", 0.1594, 0.945, 0.6704], ["N", 0.7622, 0.2749, 0.2104], ["Si", 0.8195, 0.3095, 0.7939], ["O", 0.3254, 0.5937, 0.6125], ["O", 0.0841, 0.633, 0.1995], ["N", 0.8435, 0.0989, 0.0564], ["O", 0.8537, 0.8714, 0.3189], ["Si", 0.7558, 0.9444, 0.8185], ["O", 0.161, 0.1768, 0.4909], ["O", 0.1049, 0.8205, 0.6442], ["Si", 0.973, 0.5042, 0.7064], ["O", 0.933, 0.7666, 0.0964], ["O", 0.4408, 0.0659, 0.7269], ["O", 0.2116, 0.7643, 0.3671], ["N", 0.9991, 0.4244, 0.2813], ["Y", 0.8012, 0.3191, 0.4881], ["O", 0.1421, 0.3795, 0.1038], ["N", 0.5005, 0.0112, 0.5115], ["Si", 0.6159, 0.6389, 0.8793], ["O", 0.7947, 0.9824, 0.5095], ["O", 0.5226, 0.7357, 0.8379], ["Si", 0.9249, 0.1027, 0.9309], ["O", 0.8419, 0.0883, 0.302], ["O", 0.8892, 0.9822, 0.8668], ["O", 0.7507, 0.2822, 0.6701], ["Y", 0.5022, 0.7038, 0.6472], ["O", 0.0708, 0.1194, 0.9237], ["O", 0.1978, 0.2826, 0.301], ["Si", 0.2755, 0.4282, 0.074], ["O", 0.3257, 0.3453, 0.9748]]}, "run_times": ["r²SCAN and HSE06 on the channel's crystal in our DFT code (4 atoms): 11 s on 16 vCPUs (Intel Xeon).", "melt, quench and vibrations of the glass with PET-MAD, 6 runs (109 atoms): 800 to 2,280 s each on 4 vCPUs (AMD EPYC, Intel Xeon).", "r²SCAN relaxation of the glass in our DFT code, 6 runs (109 atoms): 178 to 402 s each on 16 vCPUs (AMD EPYC).", "levels of the glass in our DFT code, once with HSE06 and twice with dielectric-dependent PBE0, 6 runs (109 atoms): 219 to 388 s each on 16 vCPUs (AMD EPYC, Intel Xeon).", "melt and quench of the insulator on the channel with PET-MAD, 10 runs (299 atoms): 759 to 1,941 s each on 16 vCPUs (AMD EPYC, Intel Xeon).", "r²SCAN relaxation of the stack in our DFT code, 10 runs (389 atoms): 534 to 835 s each on 16 vCPUs (AMD EPYC)."]}